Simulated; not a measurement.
{"formula": "BaIn2As2", "space_group": "P2/m", "property": "surface energy and band edges", "of": {"face": "(0 0 1)", "terminations": ["In, with As at 0.31 Å beneath it as cut", "In, with As at 0.92 Å beneath it as cut"]}, "method": {"name": "r²SCAN+rVV10 on a slab, with HSE06 for the band edges that are marked so", "program": "dft", "known_error": "In our tests on ten faces, ionisation energies were on average 0.4 eV off in HSE06 and 0.8 in r²SCAN, and up to 1.1 and 1.7 too low (MgO), and seven faces' affinities 0.3 and 0.4 eV off on average, and up to 0.9 and 1.2; the surface energy is untested."}, "notes": ["The cut breaks 4.5 Ba–As (3.26 to 3.44 Å) and 4.5 In–As (2.68 to 2.70 Å) bonds per nm², for the two new faces together.", "The slab's two sides differ, so its energy and stress are their means, and any pair of numbers is in the order of the terminations.", "The slab is bare and stoichiometric. A learned potential (PET-OMat) chose its cut and starting positions, from which r²SCAN+rVV10 relaxed it, with its middle held. A reconstruction may have been missed."], "caution": "The crystal's structure or ground state is in some doubt; see the notes after the results.", "values": {"mean_surface_energy_J_per_m2": 0.58, "ionisation_energy_eV": [3.43, 4.01], "electron_affinity_eV": [2.96, 3.54], "ionisation_energy_hse06_eV": [3.5, 4.07], "electron_affinity_hse06_eV": [2.81, 3.38], "mean_tensile_surface_stress_averaged_over_directions_N_per_m": 0.1, "outer_atoms_move_out_from_slab_middle_A": [{"In": -0.65}, {"In": -0.6}]}, "structure": {"cell": {"a": 10.304, "b": 4.31, "c": 13.369, "beta": 95.61}, "sites": [["Ba", "1a", 0, 0, 0], ["Ba", "1g", 0.5, 0, 0.5], ["Ba", "2n", 0.1855, 0.5, 0.2859], ["In", "2m", 0.1157, 0, 0.569], ["In", "2m", 0.3936, 0, 0.0582], ["In", "2n", 0.2023, 0.5, 0.833], ["In", "2n", 0.4125, 0.5, 0.7231], ["As", "2m", 0.0558, 0, 0.7639], ["As", "2m", 0.4274, 0, 0.2611], ["As", "2n", 0.2333, 0.5, 0.0347], ["As", "2n", 0.2702, 0.5, 0.5376]], "relaxed_in": "r²SCAN+rVV10", "starting_structure": "a calculated one from the Open Quantum Materials Database", "slab": {"atoms": 40, "thickness_A": 26.6, "surface_cell": {"a": 4.31, "b": 10.3, "gamma": 90.0}}}, "ground_state": {"method": "r²SCAN+rVV10", "program": "dft", "energy_above_hull_meV_per_atom": 0, "magnetic_order": "none"}, "notes_on_the_results": {"notes": ["Another cut of this face gives 0.56 J/m², as the mean of its two sides.", "The remaining notes are on the crystal's structure and ground state.", "In r²SCAN+rVV10, a gap as narrow as this crystal's is often half the real one, or less."]}, "run_times": {"this_property": ["The learned potential PET-OMat, first guess at the structure, which DFT may not use (20 atoms): 8 s on 4 vCPUs (AMD EPYC).", "The learned potential PET-OMat, screening and relaxations of candidate slabs, 3 runs (at most 128 atoms): from 50 s (1 face) to 12 min (14 faces) on 16 vCPUs, summing to 13 min.", "r²SCAN+rVV10 single point, 19 runs: from 14 s (20 atoms, 63 k-points) to 4.0 min (120 atoms, 8 k-points, cell with vacuum) on 16 vCPUs (AMD EPYC), summing to 19 min.", "r²SCAN+rVV10 single point, 2 runs (20 atoms, 8 k-points, cell with vacuum): 41 to 43 s each on 4 vCPUs (AMD EPYC).", "r²SCAN+rVV10 relaxation in a fixed cell, 10 runs (cell with vacuum): from 25 s (20 atoms, 18 k-points, 5 steps) to 3.2 min (120 atoms, 6 k-points, 5 steps) on 16 vCPUs (AMD EPYC), summing to 15 min.", "r²SCAN+rVV10 single point with band energies, 7 runs: from 8 s (20 atoms, 30 k-points, bands at 1 k-point) to 6.4 min (120 atoms, 9 k-points, bands at 14 k-points, cell with vacuum) on 16 vCPUs (AMD EPYC), summing to 19 min.", "HSE06 single point with band energies (20 atoms, 30 k-points, bands at 3 k-points): 54 s on 32 vCPUs (AMD EPYC).", "HSE06 single point, 5 runs (cell with vacuum): from 71 s (20 atoms, 8 k-points) to 10 min (80 atoms, 4 k-points) on 16 vCPUs (AMD EPYC), summing to 18 min.", "Together these used 23 vCPU-hours.", "These runs were for 5 cuts of its faces together."]}}